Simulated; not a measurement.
{"formula": "InAlO3", "space_group": "P6_3/mmc", "property": "point defect", "of": {"defect": "interstitial O"}, "method": {"name": "HSE06 supercell at one k-point, with the atoms held where r²SCAN left them after a search in PBEsol, and corrected for its size", "program": "VASP 6.6.1, with our DFT code for the band gap and the permittivities, and pydefect 0.10.1 for the correction", "known_error": "This sort of defect wasn't checked systematically, but donors' levels deeper than 0.1 eV were 0.3 eV from measured ones on average, and anion vacancies' 0.5 eV."}, "notes": ["Charges from 0 to −2 were calculated, in a supercell of 90 atoms whose images lie 9.8 Å apart. There, at one mean-value k-point, away from Γ, VASP relaxed nine defect structures with PBEsol, and then, with r²SCAN, the best at each charge that the defect held. A relaxation stops, often at its first step in the second functional, once it is predicted to gain under 4 meV more in the first or 8 meV in the second, and that gain is counted. One that runs out of steps may have up to 50 meV left. The size correction (after Kumagai and Oba) uses a static permittivity of 8.9 to 11.7 by axis.", "Only its likeliest places were calculated, so a lower one may have been missed. Only the nearest neighbours are listed, so longer bonds may be left out.", "The remaining notes are on the crystal's structure and ground state.", "The gap in r²SCAN is typically 20 to 30% too narrow, by our tests."], "caution": "Some of these results are doubtful; see the notes after them.", "structure": {"cell": {"a": 3.251, "c": 11.871}, "sites": [["In", "2a", 0, 0, 0], ["Al", "2c", "1/3", "2/3", 0.25], ["O", "2b", 0, 0, 0.25], ["O", "4f", "1/3", "2/3", 0.0917]], "relaxed_in": "r²SCAN", "starting_structure": "a calculated one from the Materials Project"}, "values": {"host_band_gap_eV": 4.05, "stable_charges": [0, -2], "further_charges_may_be_stable": true, "transition_levels": [{"charges": "0/-2", "above_valence_band_eV": 2.63, "below_conduction_band_eV": 1.42}]}, "ground_state": {"method": "r²SCAN", "program": "our DFT code", "energy_above_hull_meV_per_atom": 32, "magnetic_order": "none"}, "notes_on_the_results": {"notes": ["VASP then ran HSE06 on three of the defect's structures and on the perfect cell, with the atoms held. Those are the states that were stable in r²SCAN or might become so, and the hybrid hasn't tested any other charge. The valence-band top is the perfect cell's highest level, moved by r²SCAN's step from its k-point to the true top, and the gap of 4.1 eV is HSE06's by our DFT code.", "As the Fermi level rises through the gap, the defect's charge goes from 0 to −2. (0/−2) lies 2.63 eV above the valence-band top and 1.42 eV below the conduction-band bottom. It takes more than one electron at once (negative U), and there the charge −1 lies 0.16 eV higher. No positive state was found to be stable in the gap.", "Counting from the valence-band top, the study from r²SCAN's energies, in the same gap, has (0/−1) at 2.61 eV; (−1/−2) at 2.65 eV.", "At a charge of −2, it has 3 Al at 1.74 Å. At a charge of 0, it has 1 O at 1.48 Å, and one O atom has moved 0.7 Å away from it.", "At a charge of 0, HSE06 leaves a force of 1.4 eV/Å, net of any in the perfect cell, on an atom, so that state might gain up to some tenths of an eV by relaxing.", "No run was made at a positive charge, since the search stops where PBEsol shows no level of the defect's own for more holes, so such a state isn't ruled out.", "HSE06 often makes so wide a gap too narrow, by a few tenths of an eV or, in the widest, by over 2 eV, so levels may lie further from one edge or both than is given, and one just inside the true gap may be missed.", "The remaining notes are on the crystal's structure and ground state.", "An estimate puts this formula's other structure higher. It rests on a stored DFT result in our DFT code's r²SCAN+rVV10, shifted by a fit to the scale of our DFT code's r²SCAN. Only the shift depends on a structure that a learned potential relaxed."]}, "run_times": {"this_property": ["Our DFT code, r²SCAN single point (10 atoms, 98 k-points): 3 s on 4 vCPUs (AMD EPYC 9R45).", "Our DFT code, HSE06 single point with band energies (10 atoms, 72 k-points, bands at 1 k-point): 7 s on 16 vCPUs (AMD EPYC).", "Our DFT code, r²SCAN single point with band energies (10 atoms, 243 k-points, bands at 4 k-points): 6 s on 4 vCPUs (AMD EPYC 7R13).", "Our DFT code, r²SCAN DFPT Γ-point phonons, permittivity and Born charges with their ground state (10 atoms, 98 k-points, further k-points of its own for the field's response): 20 s on 4 vCPUs (AMD EPYC 9R45).", "pydefect, finite-size charge corrections, 8 runs: 2 to 3 s each on 4 vCPUs, summing to 17 s.", "Its runs, timed or not, include those on the perfect crystal, and the semilocal search for the defect's structures."]}}